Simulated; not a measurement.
{"formula": "C7H10Al3FNO12P3", "space_group": "P-1", "property": "orbital make-up of the electronic states", "method": {"name": "r²SCAN+rVV10, with Löwdin's projections of the states", "program": "our DFT code", "known_error": "In our tests on 61 crystals, our DFT code and VASP agreed within 0.05 eV on a centre and 1 point on a share nine times in ten, but another choice of orbitals often changes a share by 10 to 60% of itself, and typically moves a centre by 0.1 eV, or by 0.3 for an early metal's d and 0.7 for a metal's p."}, "notes": ["Our DFT code projects the states on free atoms' orbitals, made orthogonal by Löwdin's method, and our own script averages over energy, so counts and shares are approximate.", "A shell's centre is the mean energy of the middle 80% of its filled states, over all its element's atoms, and its marks are the means around their 10% and 90% points. Its count includes its share of the bonds, so a formally empty shell has one too.", "Energies are from the valence-band top, and states are counted down to −12 eV. A shell may have gaps between its marks, so its centre is a mean and needn't be a level. Weight in a distant band can pull a mark far out, and the centre too.", "The shares of the highest filled and the lowest empty state are means over any states that are degenerate with them. Those within 0.3 eV can differ, since a flatter band nearby can outweigh that state.", "The rest of the states lies in shells that aren't named, such as most elements' outer s, or in no orbital, as between the atoms.", "The remaining notes are on the crystal's structure and ground state.", "The gap in r²SCAN+rVV10 is typically 20 to 30% too narrow, by our tests."], "caution": "Some of these results are doubtful; see the notes after them.", "values": {"filled_shells": {"N 2p": {"electrons_per_atom": 3.1, "centre_eV": -5.89, "lower_mark_eV": -10.8, "upper_mark_eV": -1.5}, "H 1s": {"electrons_per_atom": 0.7, "centre_eV": -4.81, "lower_mark_eV": -9.6, "upper_mark_eV": -2.1}, "Al 3p": {"electrons_per_atom": 0.7, "centre_eV": -4.7, "lower_mark_eV": -7.7, "upper_mark_eV": -1.8}, "C 2p": {"electrons_per_atom": 2.9, "centre_eV": -4.18, "lower_mark_eV": -8.8, "upper_mark_eV": -1.0}, "P 3p": {"electrons_per_atom": 1.1, "centre_eV": -5.23, "lower_mark_eV": -6.8, "upper_mark_eV": -2.4}, "O 2p": {"electrons_per_atom": 5.1, "centre_eV": -2.8, "lower_mark_eV": -6.7, "upper_mark_eV": -0.4}, "F 2p": {"electrons_per_atom": 5.7, "centre_eV": -3.29, "lower_mark_eV": -5.2, "upper_mark_eV": -1.2}}, "shares_within_0.3_eV_of_the_valence_band_top_percent": {"O 2p": 93, "F 2p": 3, "C 2p": 1, "the rest": 2}, "shares_within_0.3_eV_of_the_conduction_band_bottom_percent": {"C 2p": 72, "N 2p": 22, "H 1s": 1, "O 2p": 1, "Al 3p": 1, "the rest": 4}, "shares_of_the_highest_filled_state_percent": {"O 2p": 97, "C 2p": 1, "the rest": 2}, "shares_of_the_lowest_empty_state_percent": {"C 2p": 71, "N 2p": 22, "H 1s": 1, "Al 3p": 1, "O 2p": 1, "the rest": 4}}, "structure": {"cell": {"a": 9.127, "b": 9.265, "c": 9.326, "alpha": 77.93, "beta": 88.15, "gamma": 87.01}, "sites": [["N", "2i", 0.1557, 0.1174, 0.2872], ["H", "2i", 0.0147, 0.7273, 0.7645], ["H", "2i", 0.0354, 0.0973, 0.1074], ["H", "2i", 0.0495, 0.8417, 0.3757], ["H", "2i", 0.0679, 0.1418, 0.7755], ["H", "2i", 0.0656, 0.425, 0.4084], ["H", "2i", 0.095, 0.0186, 0.6566], ["H", "2i", 0.1834, 0.9656, 0.1517], ["H", "2i", 0.2819, 0.3293, 0.5671], ["H", "2i", 0.3294, 0.9665, 0.345], ["H", "2i", 0.4169, 0.0999, 0.5338], ["Al", "2i", 0.1645, 0.6328, 0.0703], ["Al", "2i", 0.3696, 0.6039, 0.6609], ["Al", "2i", 0.4375, 0.1312, 0.9062], ["C", "2i", 0.0111, 0.0802, 0.7083], ["C", "2i", 0.0818, 0.2433, 0.3018], ["C", "2i", 0.0924, 0.0235, 0.1965], ["C", "2i", 0.127, 0.3241, 0.3993], ["C", "2i", 0.248, 0.2721, 0.4848], ["C", "2i", 0.2761, 0.0675, 0.3658], ["C", "2i", 0.3238, 0.1431, 0.4667], ["P", "2i", 0.189, 0.3909, 0.8957], ["P", "2i", 0.3496, 0.8316, 0.8609], ["P", "2i", 0.3827, 0.6418, 0.321], ["O", "2i", 0.0231, 0.3726, 0.8946], ["O", "2i", 0.1951, 0.7818, 0.9244], ["O", "2i", 0.224, 0.4665, 0.0219], ["O", "2i", 0.2299, 0.4936, 0.7486], ["O", "2i", 0.2452, 0.6561, 0.2286], ["O", "2i", 0.2668, 0.2417, 0.9128], ["O", "2i", 0.3257, 0.6485, 0.4764], ["O", "2i", 0.3488, 0.9985, 0.8131], ["O", "2i", 0.3754, 0.7668, 0.7218], ["O", "2i", 0.46, 0.4904, 0.3219], ["O", "2i", 0.4623, 0.7653, 0.9767], ["O", "2i", 0.4871, 0.7647, 0.2691], ["F", "2i", 0.3957, 0.9993, 0.0807]], "relaxed_in": "r²SCAN+rVV10", "starting_structure": "a measured one from the Crystallography Open Database"}, "ground_state": {"method": "r²SCAN+rVV10", "program": "our DFT code", "energy_above_hull_meV_per_atom": 82, "magnetic_order": "none"}, "notes_on_the_results": {"notes": ["What a shell has below the lowest energy that is counted, as in the 2s bands of N, O and F, is left out, so its count can be short. That limit may run through a band here, so the marks and centres of N 2p may depend on it."]}, "run_times": {"this_property": ["Our DFT code, r²SCAN+rVV10 single point with density of states (74 atoms, 3×3×3 k-mesh, 6×6×6 k-mesh for the density of states): 3.2 min on 16 vCPUs (AMD EPYC)."]}}